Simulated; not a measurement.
{"material": "amorphous SiO₂/largely crystalline HfO₂ with an oxide layer of 75% Lu and 25% Sr", "family": "dipole layers between amorphous silica and largely crystalline hafnia", "design": {"dopant": "Lu", "codopant": "Sr", "share": 25}, "added_cations_1e14_per_cm2": {"Lu": 5.44, "Sr": 1.81}, "method": "Learned potentials made this structure. NEP89 quenched the two films, and PET-MAD relaxed them, and then, with every mass set to 25 u, melted the middle of the stack at 5000 K, held it at 3200 K for 4.5 ps, cooled it to 1400 K in 9 ps and then to 100 K, and relaxed it. r²SCAN at 500 eV (PAW, Γ point, dipole correction) then relaxed it for up to 12 steps, towards 0.12 eV/Å. Atoms tagged 0 stayed where the potentials put them, and those tagged 2 moved as one body. The undoped stacks' and crystalline oxides' values were calculated beforehand in the DFT code, with the same PAW files. A threshold shift is the vacuum step of a blank, which is the same stack with a layer of HfO₂, less this stack's.", "check_against_measurements": "This method missed its check: for six elements, differences between mean shifts were 0.32 V off, where 0.25 was allowed and predicting no change gives 0.44. That supports a large change's direction, and not its size. The other quantities are unchecked. No measured shift was compared for Lu. Measured with Sr alone, in other stacks: the most negative of five caps of unknown dose (Kirsch et al., Applied Physics Letters, 2008), whose shifts were 0.25 to 0.6 V in size (Sivasubramani et al., VLSI Symposium 2007).", "limits": "There is no silicon channel, gate metal or fixed charge, and the layer was put at the interface by hand. The potentials have no explicit long-range electrostatics. PET-MAD's energies favour large dipoles more than r²SCAN's do, so it probably exaggerates differences between layers. The slab's free faces can set its gap. The melt's height is fixed by an assumed volume for each oxide, which the added thickness mostly repeats.", "note": "This is one small glass. Its step scatters from glass to glass by 0.6 to 1.2 V, depending on the layer, so only the mean of many is a prediction. A state's shares are as the DFT code divides it among the atoms, and another division would give other shares.", "zero_of_the_shifts": "The blank only adds HfO₂ to HfO₂, which should shift nothing, yet its vacuum step lies 0.26 ± 0.05 V from that of the stack with no layer, for an unknown cause. So the zero of these shifts is unsure by about that much, and those from the blank were mostly more negative than the measured ones.", "threshold_shift_of_all_cells_V": {"mean": -0.418, "standard_error": 0.079, "cells": 126, "mean_from_the_stack_with_no_layer": -0.154}, "r2SCAN": {"vacuum_step_hafnia_less_silica_eV": -0.032, "slab_gap_eV": 4.133, "highest_filled_state_shares": {"Si": 0.0, "O": 0.95, "Hf": 0.05, "Sr": 0.0, "Lu": 0.0}, "lowest_empty_state_shares": {"Si": 0.28, "O": 0.66, "Hf": 0.04, "Sr": 0.01, "Lu": 0.02}, "threshold_shift_V": -2.06, "largest_force_left_eV_per_angstrom": 0.062, "dopants": {"Lu": {"effective_coordination_number": 5.28, "oxygen_bond_angstrom": 2.192, "share_of_its_oxygens_on_Si": 0.36, "share_of_its_oxygens_on_Hf": 0.75}, "Sr": {"effective_coordination_number": 5.51, "oxygen_bond_angstrom": 2.541, "share_of_its_oxygens_on_Si": 0.23, "share_of_its_oxygens_on_Hf": 0.69}}, "Si_O_Si_bridges": 45, "oxygens_on_one_Si": 8, "O_O_bonds": 0}, "structure_from_the_learned_potentials": {"cell_angstrom": [10.5, 10.5, 29.0], "elements": "Si O Si Si Si O O O O Si O O Si O O O O O Si O O Si O O Si Si O Si O Si O O O O Si O O Si O Si O O O Si Si O Si Si Si O Si O O O Si O O O O O O O O Si O O O O O Si O O O Hf Hf Hf Hf Hf Hf O Hf O Hf O O O O O Hf Hf O O O O Hf O O O Hf O O O O O Hf O O O O Hf Hf Hf Hf O O O O O O O O Hf O Hf O O O Hf O O O O Hf O O O O Hf O Hf O O Hf O O O Sr O O Lu Lu Sr O O O Lu O Lu O O Lu O Lu", "tags": "1111011000111011111000110010011000100100011110010011110001100100001101111212212111112121222112222111121212112122121122111121122111221122222212221111111111111111111", "positions_angstrom": [[9.748, 8.68, 11.659], [8.322, 9.332, 12.099], [6.996, 8.348, 12.006], [2.279, 7.235, 9.481], [8.864, 7.868, 6.335], [0.123, 0.458, 17.705], [1.528, 5.946, 10.139], [5.533, 2.681, 6.672], [7.373, 4.471, 6.032], [2.384, 2.802, 8.888], [3.083, 8.188, 16.361], [8.568, 3.575, 10.446], [4.399, 4.804, 11.758], [10.433, 10.126, 8.563], [4.96, 10.45, 10.612], [8.666, 1.124, 9.763], [9.545, 8.134, 10.125], [3.406, 1.811, 9.676], [8.203, 7.531, 9.437], [9.747, 3.645, 5.383], [7.304, 3.575, 8.476], [9.928, 2.061, 5.763], [8.818, 8.198, 15.085], [2.019, 8.042, 13.256], [4.35, 5.27, 8.792], [6.373, 3.944, 7.182], [2.517, 8.375, 10.61], [0.784, 9.171, 7.551], [3.167, 4.187, 8.673], [6.383, 2.556, 13.066], [2.867, 4.126, 11.656], [6.188, 0.344, 5.653], [8.029, 0.079, 7.499], [1.421, 7.861, 8.236], [1.428, 4.508, 10.942], [2.064, 2.247, 7.424], [4.922, 0.519, 8.006], [7.796, 3.978, 14.964], [10.311, 8.581, 6.414], [8.949, 4.845, 6.165], [3.718, 6.763, 8.871], [3.175, 10.212, 12.454], [4.253, 6.156, 12.545], [8.528, 4.475, 9.054], [4.861, 1.107, 9.515], [1.906, 10.106, 6.867], [2.13, 1.106, 6.291], [7.642, 2.151, 10.472], [5.07, 1.144, 6.506], [5.334, 5.141, 7.523], [4.79, 10.406, 12.221], [5.697, 9.112, 12.599], [6.127, 2.061, 9.85], [8.299, 5.913, 9.782], [7.746, 10.481, 5.893], [3.649, 1.097, 5.707], [9.071, 6.394, 5.66], [5.046, 4.959, 10.244], [7.606, 3.918, 13.287], [9.815, 1.931, 7.392], [0.899, 1.515, 5.292], [3.133, 4.154, 18.111], [9.45, 4.824, 7.722], [9.256, 0.728, 8.331], [8.181, 7.773, 7.82], [7.981, 8.925, 5.453], [6.718, 2.422, 14.708], [7.406, 1.808, 12.016], [8.751, 1.072, 5.176], [2.092, 9.057, 12.023], [6.946, 7.995, 10.37], [1.154, 3.269, 9.846], [1.378, 3.027, 15.85], [7.044, 9.09, 23.395], [1.72, 9.517, 16.98], [8.794, 6.506, 22.296], [5.292, 1.255, 22.294], [6.609, 2.699, 19.789], [5.292, 6.504, 22.297], [5.343, 7.301, 15.141], [4.642, 4.408, 16.684], [5.165, 1.227, 20.134], [6.112, 1.206, 16.277], [4.423, 2.426, 16.285], [1.791, 10.385, 23.765], [9.234, 6.406, 20.142], [0.047, 5.098, 21.817], [4.7, 6.179, 17.789], [0.043, 9.093, 23.396], [1.792, 6.505, 22.301], [0.04, 10.347, 21.812], [1.782, 6.222, 20.059], [9.409, 8.928, 19.208], [3.541, 10.342, 21.81], [0.043, 3.841, 23.398], [7.044, 2.368, 22.006], [1.79, 2.691, 23.821], [8.021, 0.511, 16.568], [4.982, 8.201, 17.058], [3.0, 0.433, 17.773], [5.116, 6.637, 20.298], [8.794, 7.942, 23.823], [6.64, 4.867, 15.791], [5.292, 10.383, 23.766], [3.743, 5.46, 19.608], [0.044, 7.623, 22.006], [5.41, 9.941, 16.185], [8.822, 5.429, 14.687], [8.791, 10.384, 23.77], [0.287, 7.423, 19.069], [8.794, 1.255, 22.296], [3.543, 9.091, 23.394], [7.263, 6.889, 15.107], [1.793, 7.945, 23.824], [10.451, 5.614, 18.067], [0.939, 9.708, 15.181], [7.045, 10.341, 21.81], [3.542, 7.617, 22.008], [1.617, 9.056, 19.198], [9.991, 7.402, 12.642], [7.147, 7.664, 17.073], [3.611, 10.4, 19.649], [0.042, 2.375, 22.003], [0.021, 0.067, 19.703], [3.645, 4.811, 15.133], [7.044, 7.618, 22.007], [8.79, 5.133, 23.767], [0.285, 7.937, 14.558], [6.735, 2.246, 17.896], [0.304, 3.055, 18.607], [5.293, 2.691, 23.82], [3.539, 5.09, 21.814], [10.122, 4.527, 19.751], [4.677, 8.987, 18.87], [7.04, 5.092, 21.812], [3.542, 2.368, 22.006], [5.291, 5.132, 23.77], [3.541, 3.84, 23.397], [8.794, 2.692, 23.823], [1.79, 1.257, 22.292], [5.358, 4.107, 19.557], [5.293, 7.942, 23.821], [7.043, 3.839, 23.395], [1.793, 5.134, 23.777], [0.556, 9.638, 11.802], [8.308, 3.857, 19.377], [3.015, 2.672, 14.118], [5.216, 3.618, 12.555], [1.819, 1.063, 20.163], [8.912, 5.411, 12.395], [2.087, 2.377, 17.682], [7.052, 6.154, 19.141], [8.874, 1.245, 20.005], [8.887, 3.332, 15.99], [0.237, 8.055, 17.096], [8.785, 9.15, 17.048], [7.27, 7.014, 12.904], [0.184, 4.721, 16.094], [5.186, 1.218, 13.099], [0.269, 4.556, 12.02], [9.001, 2.058, 17.735], [1.176, 6.276, 15.052], [3.398, 6.777, 14.395]]}, "structure_after_r2SCAN": {"cell_angstrom": [10.5, 10.5, 29.0], "elements": "Si O Si Si Si O O O O Si O O Si O O O O O Si O O Si O O Si Si O Si O Si O O O O Si O O Si O Si O O O Si Si O Si Si Si O Si O O O Si O O O O O O O O Si O O O O O Si O O O Hf Hf Hf Hf Hf Hf O Hf O Hf O O O O O Hf Hf O O O O Hf O O O Hf O O O O O Hf O O O O Hf Hf Hf Hf O O O O O O O O Hf O Hf O O O Hf O O O O Hf O O O O Hf O Hf O O Hf O O O Sr O O Lu Lu Sr O O O Lu O Lu O O Lu O Lu", "tags": "1111011000111011111000110010011000100100011110010011110001100100001101111212212111112121222112222111121212112122121122111121122111221122222212221111111111111111111", "positions_angstrom": [[9.724, 8.615, 11.652], [8.287, 9.24, 12.093], [6.971, 8.247, 11.958], [2.275, 7.226, 9.475], [8.864, 7.868, 6.335], [0.081, 0.183, 17.501], [1.513, 5.936, 10.112], [5.533, 2.681, 6.672], [7.373, 4.471, 6.032], [2.384, 2.802, 8.888], [3.04, 7.94, 16.169], [8.538, 3.567, 10.45], [4.404, 4.7, 11.692], [10.433, 10.126, 8.563], [4.933, 10.42, 10.6], [8.683, 1.13, 9.756], [9.534, 8.153, 10.089], [3.398, 1.806, 9.679], [8.203, 7.526, 9.426], [9.747, 3.645, 5.383], [7.304, 3.575, 8.476], [9.928, 2.061, 5.763], [8.766, 8.006, 14.925], [2.003, 7.87, 13.169], [4.35, 5.27, 8.792], [6.373, 3.944, 7.182], [2.511, 8.376, 10.583], [0.784, 9.171, 7.551], [3.167, 4.187, 8.673], [6.356, 2.454, 13.0], [2.855, 4.077, 11.573], [6.188, 0.344, 5.653], [8.029, 0.079, 7.499], [1.421, 7.861, 8.236], [1.414, 4.492, 10.9], [2.064, 2.247, 7.424], [4.922, 0.519, 8.006], [7.772, 3.805, 14.871], [10.311, 8.581, 6.414], [8.949, 4.845, 6.165], [3.718, 6.763, 8.871], [3.151, 10.132, 12.463], [4.301, 6.059, 12.458], [8.527, 4.47, 9.055], [4.848, 1.09, 9.519], [1.906, 10.106, 6.867], [2.13, 1.106, 6.291], [7.632, 2.124, 10.457], [5.07, 1.144, 6.506], [5.334, 5.141, 7.523], [4.767, 10.293, 12.204], [5.658, 8.984, 12.54], [6.126, 2.036, 9.819], [8.323, 5.908, 9.779], [7.746, 10.481, 5.893], [3.649, 1.097, 5.707], [9.071, 6.394, 5.66], [5.084, 4.895, 10.198], [7.5, 3.835, 13.191], [9.815, 1.931, 7.392], [0.899, 1.515, 5.292], [3.05, 3.922, 17.862], [9.45, 4.824, 7.722], [9.256, 0.728, 8.331], [8.181, 7.773, 7.82], [7.981, 8.925, 5.453], [6.727, 2.31, 14.626], [7.393, 1.699, 11.972], [8.751, 1.072, 5.176], [2.061, 8.974, 12.026], [6.917, 7.975, 10.308], [1.124, 3.261, 9.799], [1.372, 2.724, 15.625], [7.008, 8.745, 23.162], [1.684, 9.274, 16.798], [8.758, 6.161, 22.063], [5.255, 0.909, 22.06], [6.57, 2.435, 19.597], [5.256, 6.159, 22.064], [5.316, 7.067, 14.981], [4.614, 4.148, 16.499], [5.13, 0.937, 19.913], [6.089, 0.946, 16.082], [4.4, 2.166, 16.124], [1.754, 10.04, 23.532], [9.194, 6.094, 19.916], [0.011, 4.752, 21.584], [4.633, 5.931, 17.567], [0.007, 8.748, 23.163], [1.756, 6.159, 22.068], [0.003, 10.002, 21.579], [1.709, 5.901, 19.831], [9.372, 8.628, 18.991], [3.504, 9.997, 21.576], [0.007, 3.496, 23.165], [7.007, 2.022, 21.773], [1.754, 2.346, 23.588], [8.009, 0.285, 16.302], [4.931, 7.955, 16.891], [2.991, 0.157, 17.558], [5.102, 6.298, 20.068], [8.758, 7.597, 23.59], [6.644, 4.681, 15.744], [5.256, 10.038, 23.533], [3.695, 5.176, 19.378], [0.007, 7.278, 21.773], [5.39, 9.687, 16.016], [8.81, 5.245, 14.577], [8.754, 10.038, 23.537], [0.237, 7.132, 18.828], [8.758, 0.91, 22.062], [3.507, 8.746, 23.161], [7.226, 6.686, 14.994], [1.756, 7.599, 23.591], [10.387, 5.356, 17.83], [0.913, 9.497, 15.004], [7.008, 9.996, 21.577], [3.506, 7.272, 21.775], [1.57, 8.754, 18.964], [9.968, 7.278, 12.539], [7.101, 7.45, 16.922], [3.591, 10.126, 19.442], [0.006, 2.03, 21.77], [-0.012, -0.237, 19.496], [3.662, 4.541, 14.916], [7.007, 7.272, 21.774], [8.753, 4.788, 23.534], [0.251, 7.699, 14.497], [6.717, 1.89, 17.736], [0.286, 2.817, 18.339], [5.256, 2.346, 23.587], [3.502, 4.745, 21.581], [10.1, 4.249, 19.523], [4.613, 8.671, 18.717], [7.004, 4.746, 21.579], [3.505, 2.023, 21.773], [5.254, 4.787, 23.537], [3.505, 3.494, 23.164], [8.758, 2.347, 23.59], [1.754, 0.911, 22.059], [5.312, 3.811, 19.226], [5.257, 7.597, 23.588], [7.006, 3.494, 23.162], [1.756, 4.789, 23.544], [0.53, 9.571, 11.821], [8.286, 3.546, 19.151], [2.972, 2.422, 13.914], [5.15, 3.432, 12.422], [1.782, 0.762, 19.931], [8.866, 5.304, 12.307], [2.077, 2.097, 17.463], [7.022, 5.852, 18.878], [8.862, 0.94, 19.788], [8.89, 3.121, 15.834], [0.197, 7.787, 16.832], [8.738, 8.937, 16.865], [7.244, 6.874, 12.778], [0.202, 4.434, 15.907], [5.206, 1.075, 13.104], [0.259, 4.502, 11.974], [8.973, 1.789, 17.546], [1.169, 6.003, 14.869], [3.341, 6.55, 14.296]]}, "run_times": ["melt and quench of 2 cells with the learned potential PET-MAD, 64 runs (163 atoms): 2,035 to 5,457 s each on 4 vCPUs (AMD EPYC, Intel Xeon).", "r²SCAN relaxation, 127 runs (163 atoms): 138 to 1,285 s each on 16 vCPUs (AMD EPYC, Intel Xeon).", "HSE06 single point, 4 runs (163 atoms): 678 to 1,212 s each on 16 vCPUs (Intel Xeon)."]}